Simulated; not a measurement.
{"formula": "TaW4Mo5", "space_group": "P4/mmm", "property": "Bader charges", "method": {"name": "r²SCAN, with Bader's analysis of the density", "program": "our DFT code", "known_error": "In our tests on over 100 crystals, our DFT code's and VASP's mean charges of an element differed by 0.01 e in the median, and by about 0.3 e at most, in perchlorates, where our DFT code's match a calculation with all the electrons."}, "notes": ["Sites are numbered by element in the order of the structure's list, and are given only where an element's atoms differ by 0.05 e or more.", "A Bader charge is not an oxidation state: in a salt it's usually smaller, and in an alloy it also counts how the atoms share the space.", "Our own script averages the atoms' charges, and gives any maximum of the density on a bond between two like atoms of a non-metal or metalloid to those atoms.", "Electrons between the atoms, as in an electride, count as an atom's unless the density has a maximum there.", "The values leave out spin–orbit coupling."], "values": {"mean_charges_e": {"Ta": 0.63, "W": -0.07, "Mo": -0.07}, "charges_of_unlike_sites_e": {"Mo1": 0.06, "Mo2": -0.26, "Mo3": 0.06}, "mean_basin_volumes_Å3": {"Ta": 15.1, "W": 16.6, "Mo": 15.6}}, "structure": {"cell": {"a": 3.169, "c": 15.877}, "sites": [["Ta", "1a", 0, 0, 0], ["W", "2g", 0, 0, 0.2013], ["W", "2g", 0, 0, 0.4005], ["Mo", "1d", 0.5, 0.5, 0.5], ["Mo", "2h", 0.5, 0.5, 0.1037], ["Mo", "2h", 0.5, 0.5, 0.3018]], "relaxed_in": "r²SCAN", "starting_structure": "a calculated one from the Alexandria database"}, "ground_state": {"method": "r²SCAN", "program": "our DFT code", "energy_above_hull_meV_per_atom": 4, "magnetic_order": "none"}, "run_times": {"this_property": ["Our DFT code, r²SCAN single point with Bader charges (10 atoms, 576 k-points): 42 s on 4 vCPUs (AMD EPYC)."]}}